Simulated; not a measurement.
{"formula": "BeTe", "space_group": "P6_3/mmc", "property": "Bader charges", "method": {"name": "r²SCAN, with Bader's analysis of the density", "program": "our DFT code", "known_error": "In our tests on over 100 crystals, our DFT code's and VASP's mean charges of an element differed by 0.01 e in the median, and by about 0.3 e at most, in perchlorates, where our DFT code's match a calculation with all the electrons."}, "notes": ["A Bader charge is not an oxidation state: in a salt it's usually smaller, and in an alloy it also counts how the atoms share the space.", "Our own script averages the atoms' charges, and gives any maximum of the density on a bond between two like atoms of a non-metal or metalloid to those atoms.", "Electrons between the atoms, as in an electride, count as an atom's unless the density has a maximum there.", "The values leave out spin–orbit coupling."], "structure": {"cell": {"a": 3.862, "c": 6.011}, "sites": [["Be", "2a", 0, 0, 0], ["Te", "2c", "1/3", "2/3", 0.25]], "relaxed_in": "r²SCAN", "starting_structure": "a calculated one from the Materials Cloud three-dimensional crystals database, as copied in the data set Massive Atomic Diversity"}, "values": {"mean_charges_e": {"Be": 1.46, "Te": -1.46}, "mean_basin_volumes_Å3": {"Be": 3.7, "Te": 35.1}}, "ground_state": {"method": "r²SCAN", "program": "our DFT code", "energy_above_hull_meV_per_atom": 568, "magnetic_order": "none"}, "notes_on_the_results": {"notes": ["The remaining notes are on the crystal's structure and ground state.", "The crystal lies 568 meV per atom above another structure of this formula, one from the Materials Project in space group F-43m."]}, "run_times": {"this_property": ["Our DFT code, r²SCAN single point with Bader charges (4 atoms, 3,179 k-points): 11 s on 4 vCPUs (AMD EPYC)."]}}